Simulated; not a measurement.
{"formula": "Cr2CoNi", "space_group": "Pmmm", "property": "magnetic ground state among collinear orders", "method": {"name": "r²SCAN", "program": "dft", "known_error": "On metals of V to Ni other than oxides and halides in our tests, it told rightly whether a magnet has a net moment or is an antiferromagnet in 82 of 96, made strong magnets' net moments 14% too large on average, and gave moments to 13 of 22 that have no magnetic order. Its competing phases and elements may have used any of our builds. Put on one zero, their energies agreed within 0.13 meV per atom in nine of ten, but about one magnetic run in fifty ended in another state."}, "notes": ["The moments are spins alone, and a site's is that within a sphere whose radius is about 0.4 of its atom's shortest bond.", "r²SCAN puts the magnetic metals Cr, Fe and Co too low in energy beside many of their compounds, so one that has been made can seem unstable, most of all where that element is among its competing phases.", "Plain r²SCAN's moments in the antiferromagnetic metals that we tested were about right where the measured ones are large, but 1 to 2 μB too high where those are about 2 μB or less. Plain r²SCAN also gives moments, small or large, to many metals that have no magnetic order."], "caution": "Some of these results are doubtful; see the notes after them.", "structure": {"cell": {"a": 2.499, "b": 3.66, "c": 5.006}, "sites": [["Cr", "2q", 0, 0, 0.2465], ["Co", "1f", 0.5, 0.5, 0], ["Ni", "1h", 0.5, 0.5, 0.5]], "relaxed_in": "r²SCAN", "starting_structure": "a calculated one from the Alexandria database"}, "values": {"magnetic_order": "antiferromagnetic", "kind_of_order_is_decided_in_this_method": true, "net_moment_μB_per_formula_unit": 0.0, "site_moments_μB": {"Cr": [2.41, -2.41]}, "list_of_orders": [{"order": "the ground state's order (spins opposed in all of the Cr–Cr pairs at 2.47 Å, all at 2.50 Å and all at 2.54 Å)", "energy_meV_per_magnetic_atom": -353}, {"order": "spins opposed in none of the Cr–Cr pairs at 2.47 Å, all at 2.50 Å and all at 2.54 Å", "energy_meV_per_magnetic_atom": -163}, {"order": "spins opposed in all of the Cr–Cr pairs at 2.47 Å, all at 2.50 Å, half of the Co–Cr pairs at 2.54 Å and none of the Cr–Cr pairs at 2.54 Å (1.5 μB on Co)", "energy_meV_per_magnetic_atom": -124}, {"order": "Co opposed to Cr and Ni (spins opposed in none of the Cr–Cr pairs at 2.47 Å, none at 2.50 Å, all of the Co–Ni pairs at 2.50 Å, all of the Co–Cr pairs at 2.54 Å and none of the Cr–Cr pairs at 2.54 Å) (0.4 μB on Cr, 0.5 μB on Co and 0.3 μB on Ni)", "energy_meV_per_magnetic_atom": 0}]}, "ground_state": {"method": "r²SCAN", "program": "dft", "energy_above_hull_meV_per_atom": 142}, "notes_on_the_results": {"notes": ["By their coarse meshes of k-points, the list's energies can be several meV off.", "Spins are opposed in all of the Cr–Cr pairs at 2.47 Å and in all at 2.50 Å. The spins form alternating (102) layers, 1.8 Å apart.", "This is the lowest state found from 32 collinear starts. The list's distances and energies, per Cr, are from rougher runs with fewer k-points, on one structure close to the final one. With the two compared states relaxed and with the full k-points, this state lies 269 meV per Cr below parallel spins. The list leaves out further states, from −61 up.", "In the relaxed state with parallel spins, an ion's moment is under half of its size here, so that difference isn't a coupling of the spins."]}}